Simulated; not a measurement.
{"formula": "CdZn3Te4", "space_group": "P-43m", "property": "point defect", "of": {"defect": "interstitial H"}, "method": {"name": "DD-RSH-CAM supercell at one k-point, with the atoms held where r²SCAN+rVV10 left them after a search in PBEsol, and corrected for its size", "program": "VASP 6.6.1, with our DFT code for the band gap and the permittivities, and pydefect 0.10.1 for the correction", "known_error": "Hydrogen's levels were 0.13 eV from measured ones on average in eight semiconductors."}, "notes": ["Charges from +1 to −1 were calculated, in a supercell of 48 atoms whose images lie 10.7 Å apart. There, at one mean-value k-point, away from Γ, VASP relaxed ten defect structures with PBEsol, and then, with r²SCAN+rVV10, the best at each charge that the defect held. A relaxation stops, often at its first step in the second functional, once it is predicted to gain under 4 meV more in the first or 8 meV in the second, and that gain is counted. One that runs out of steps may have up to 50 meV left. The size correction (after Kumagai and Oba) uses a static permittivity of 10.5.", "VASP then ran DD-RSH-CAM on four of the defect's structures and on the perfect cell, with the atoms held. Those are the states that were stable in r²SCAN or might become so, and the hybrid hasn't tested any other charge. The valence-band top is the perfect cell's highest level, moved by r²SCAN's step from its k-point to the true top, and the gap of 2.5 eV is DD-RSH-CAM's by our DFT code. These values leave out spin–orbit coupling, which narrows the ground state's gap by 0.27 eV. DD-RSH-CAM's share of exact exchange falls from 100% at short range to 13% at long range, which is the inverse of the crystal's electronic permittivity, and is half way between at 0.4 Å.", "Only its likeliest places were calculated, so a lower one may have been missed. Only the nearest neighbours are listed, so longer bonds may be left out.", "The remaining notes are on the crystal's structure and ground state.", "The gap in r²SCAN+rVV10 is typically 20 to 30% too narrow, by our tests.", "With spin–orbit coupling a gap in r²SCAN+rVV10 is usually too narrow, so it needn't be nearer the real one than the gap without."], "structure": {"cell": {"a": 6.192}, "sites": [["Cd", "1a", 0, 0, 0], ["Zn", "3c", 0, 0.5, 0.5], ["Te", "4e", 0.2598, 0.2598, 0.2598]], "relaxed_in": "r²SCAN+rVV10", "starting_structure": "an ordered model of a disordered alloy, made by putting other elements into a structure from the Materials Project or the Crystallography Open Database and relaxing it with the learned potential PET-OMat"}, "values": {"host_band_gap_eV": 2.5, "stable_charges": [1, -1], "transition_levels": [{"charges": "+1/-1", "above_valence_band_eV": 1.29, "below_conduction_band_eV": 1.2}]}, "ground_state": {"method": "r²SCAN+rVV10", "program": "our DFT code", "energy_above_hull_meV_per_atom": 11, "magnetic_order": "none"}, "notes_on_the_results": {"notes": ["As the Fermi level rises through the gap, the defect's charge goes from +1 to −1. (+1/−1) lies 1.29 eV above the valence-band top and 1.20 eV below the conduction-band bottom. It takes more than one electron at once (negative U), and there the charge 0 lies 0.50 eV higher.", "Counting from the valence-band top, the study from r²SCAN+rVV10's energies, in HSE06's gap of 2.0 eV, has (+1/−1) at 1.02 eV. That puts (+1/−1) 1.02 eV below HSE06's conduction-band bottom.", "At a charge of +1, it has 1 Te at 1.70 Å and 1 Zn at 2.01 Å. At a charge of −1, it has 2 Zn at 1.62 to 1.87 Å, and one Zn atom has moved 1.1 Å towards it."]}, "run_times": {"this_property": ["Our DFT code, r²SCAN DFPT permittivity and Born charges with their ground state (8 atoms, 54 k-points, 6×6×6 k-mesh for the density and further k-points of its own for the field's response): 38 s on 4 vCPUs (AMD EPYC).", "Our DFT code, RPA@r²SCAN dielectric matrix at one q-point with its ground state (8 atoms, 4 k-points, 990 empty bands, 150 eV screening cutoff): 32 s on 16 vCPUs (Intel Xeon).", "Our DFT code, DD-RSH-CAM single point (8 atoms, 54 k-points): 20 s on 16 vCPUs (Intel Xeon 6975P-C).", "Our DFT code, DD-RSH-CAM's screened stand-in single point with band energies (8 atoms, 54 k-points, bands at 1 k-point): 28 s on 16 vCPUs (AMD EPYC).", "Our DFT code, r²SCAN single point, 2 runs (8 atoms): 6 s (54 k-points) and 10 s (256 k-points) on 4 vCPUs (AMD EPYC).", "Our DFT code, r²SCAN single point with band energies, 3 runs (8 atoms): from 6 s (5×5×5 k-mesh, bands at 4 k-points) to 10 s (54 k-points, bands at 19 k-points) on 4 vCPUs (AMD EPYC), summing to 25 s.", "Our DFT code, HSE06 single point with band energies (8 atoms, 54 k-points, bands at 1 k-point): 18 s on 16 vCPUs (AMD EPYC).", "Our DFT code, r²SCAN DFPT Γ-point phonons, permittivity and Born charges with their ground state (8 atoms, 54 k-points, 6×6×6 k-mesh for the density and further k-points of its own for the field's response): 75 s on 4 vCPUs (AMD EPYC).", "pydefect, finite-size charge corrections, 16 runs: 1 to 3 s each on 4 vCPUs (AMD EPYC), summing to 34 s.", "Its runs, timed or not, include those on the perfect crystal, and the semilocal search for the defect's structures."]}}